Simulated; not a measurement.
{"formula": "CaPd4Sn12", "space_group": "Im-3", "property": "Bader charges", "method": {"name": "r²SCAN, with Bader's analysis of the density", "program": "our DFT code", "known_error": "In our tests on over 100 crystals, our DFT code's and VASP's mean charges of an element differed by 0.01 e in the median, and by about 0.3 e at most, in perchlorates, where our DFT code's match a calculation with all the electrons."}, "notes": ["A Bader charge is not an oxidation state: in a salt it's usually smaller, and in an alloy it also counts how the atoms share the space.", "Our own script averages the atoms' charges, and gives any maximum of the density on a bond between two like atoms of a non-metal or metalloid to those atoms.", "Electrons between the atoms, as in an electride, count as an atom's unless the density has a maximum there.", "The values leave out spin–orbit coupling.", "The remaining notes are on the crystal's structure and ground state.", "r²SCAN puts grey tin, the reference for Sn, about 0.1 eV per atom too far below white tin, the metal (against the real difference in Mehl et al., arXiv:2010.07168). So a metal's formation energy can be about 0.1 eV too high for each Sn atom, as our fit to measured intermetallics also finds, with a wide scatter. That changes its energy above the hull only where elemental Sn is a competing phase."], "values": {"mean_charges_e": {"Ca": 1.42, "Pd": -0.88, "Sn": 0.17}, "mean_basin_volumes_Å3": {"Ca": 16.7, "Pd": 21.9, "Sn": 26.5}}, "structure": {"cell": {"a": 9.458}, "sites": [["Ca", "2a", 0, 0, 0], ["Pd", "8c", 0.25, 0.25, 0.25], ["Sn", "24g", 0, 0.1593, 0.3438]], "relaxed_in": "r²SCAN", "starting_structure": "a calculated one from the Alexandria database"}, "ground_state": {"method": "r²SCAN", "program": "our DFT code", "energy_above_hull_meV_per_atom": 55, "magnetic_order": "none"}, "run_times": {"this_property": ["Our DFT code, r²SCAN single point with Bader charges (17 atoms, 6×6×6 k-mesh): 53 s on 4 vCPUs (Intel Xeon)."]}}